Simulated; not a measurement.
{"material": "amorphous Si₅₇Sr₂₄Al₁₉ oxide", "nominal_atomic_percent": {"Al": 7.13, "O": 62.48, "Si": 21.39, "Sr": 9.01}, "how_its_cells_were_made": "The learned potential PET-MAD-S 1.6 cooled 6 melts of about 100 atoms (starting temperature 3900 to 4300 K) at 86 to 95 K/ps, with its pressure corrected to DFT's, to 45% of their starting temperature, and then to 300 K in a few ps. VASP, in r²SCAN+rVV10 without spin, then relaxed each glass's atoms and volume at 0 K. Springs kept the hot anions from pairing. So fast a quench leaves more disorder than a real glass has, and the composition may really crystallise or unmix.", "cell": "Number 4 of 6. One cell's values scatter about the glass's.", "atoms_in_the_cell": {"Al": 6, "O": 60, "Si": 21, "Sr": 9}, "structure": {"method": "A learned potential's quench, last relaxed in r²SCAN+rVV10 by our DFT code.", "cubic_cell_side_angstrom": 11.252, "positions_angstrom": {"Al": [[8.57, 5.28, 11.07], [1.54, 3.54, 9.97], [1.58, 7.95, 5.53], [0.27, 5.3, 4.87], [4.33, 7.37, 4.45], [3.32, 0.88, 11.0]], "O": [[5.68, 8.29, 3.91], [6.62, 2.28, 5.36], [5.39, 4.98, 1.48], [2.2, 10.94, 0.47], [7.61, 2.9, 2.71], [8.51, 3.5, 10.78], [9.99, 1.96, 5.1], [4.56, 1.08, 0.95], [4.3, 8.37, 8.48], [8.93, 10.35, 9.05], [10.1, 10.84, 2.01], [6.13, 7.59, 1.43], [10.08, 5.47, 5.91], [1.38, 6.22, 5.86], [2.86, 8.31, 4.45], [2.12, 5.03, 10.73], [9.89, 6.04, 10.29], [9.74, 1.27, 10.21], [1.28, 8.5, 0.57], [3.48, 11.25, 3.15], [11.12, 3.43, 10.58], [5.65, 10.49, 7.87], [9.59, 3.25, 8.35], [1.94, 8.67, 7.1], [0.81, 3.64, 4.68], [1.56, 3.63, 8.23], [10.26, 3.18, 2.75], [5.2, 3.6, 3.68], [7.42, 5.98, 6.02], [8.99, 7.35, 4.43], [6.96, 5.87, 10.91], [5.73, 3.55, 9.71], [2.23, 7.08, 9.23], [0.15, 8.53, 4.56], [4.78, 6.6, 6.03], [4.33, 6.6, 10.97], [3.97, 2.01, 6.25], [5.89, 1.09, 3.13], [6.82, 0.24, 10.07], [6.57, 8.22, 7.09], [10.06, 8.26, 2.17], [2.13, 2.0, 10.47], [5.42, 3.94, 7.08], [3.96, 5.92, 3.54], [6.71, 8.92, 9.65], [7.8, 9.35, 2.71], [2.24, 9.69, 9.47], [11.23, 10.44, 10.47], [6.25, 5.98, 8.28], [3.07, 3.76, 2.21], [11.01, 0.41, 8.04], [8.92, 5.1, 1.56], [8.43, 9.68, 0.28], [6.26, 1.61, 7.79], [11.14, 6.21, 3.4], [8.46, 4.73, 4.1], [4.23, 0.75, 9.47], [0.78, 1.35, 3.38], [5.47, 10.04, 1.84], [3.9, 5.17, 8.78]], "Si": [[5.7, 0.51, 8.87], [4.8, 0.17, 2.3], [10.31, 11.2, 9.38], [8.72, 5.91, 5.14], [5.8, 8.95, 8.29], [7.74, 10.08, 10.14], [8.85, 4.02, 2.72], [2.68, 8.47, 8.49], [6.29, 8.79, 2.52], [5.73, 6.31, 0.56], [5.46, 4.61, 8.61], [11.05, 2.44, 4.06], [6.2, 6.67, 6.8], [1.42, 9.77, 10.89], [3.19, 5.98, 10.0], [9.12, 9.63, 1.79], [4.3, 4.64, 2.67], [6.39, 2.5, 3.74], [10.38, 7.64, 3.66], [5.49, 2.4, 6.58], [9.73, 2.91, 9.9]], "Sr": [[3.05, 4.65, 6.51], [2.93, 2.15, 3.92], [1.53, 9.91, 2.86], [6.41, 2.67, 0.41], [0.08, 1.4, 1.02], [10.87, 5.37, 8.22], [0.22, 6.29, 0.81], [8.89, 1.44, 6.95], [2.07, 1.2, 7.94]]}}, "density": {"method": "The volume that VASP's r²SCAN+rVV10 gave after the learned potential's quench.", "known_error": "It was 4% from the measured density (root mean square) in 45 oxide glasses and dense films.", "g_per_cm3": 2.91}, "thermal_conductivity": {"method": "Calculated by the harmonic theory of Allen and Feldman, in r²SCAN+rVV10 without spin, by our plane-wave PAW DFT code. That relaxed the cell's atoms again at its volume, to 0.003 eV/Å, and found its force constants by perturbation theory, at 500 eV and Γ. They were interpolated to 4×4×4 wavevectors, with the long-ranged forces of the Born charges. A mode's diffusivity sums its couplings to the others by the heat flux, and we gave that sum's delta function a Gaussian's standard deviation of 1.4 meV, which is four spacings of the lower half of the modes. The modes have Bose–Einstein statistics, and the structure is frozen at every temperature. Anharmonicity, the long free paths of sound waves, any electrons' heat and a film's interfaces are left out.", "known_error": "It usually reads low, and it failed its check on films. For about 55 bulk oxide glasses at room temperature, it gave a median 0.8 of the measured value, and 0.65 to 1.1 for eight in ten. About a quarter of those were measured as diffusivities, which we multiplied by our own heat capacities. For 19 oxide and nitride films the median was 0.8 too, but that range was 0.5 to 1.6, and it predicted the changes between one laboratory's films no better than assuming none. In–Zn and In–Ga–Zn oxides read 0.45 to 0.75, and no oxide of Hf or Zr could be checked. Other temperatures are nearly unchecked, and the cold values can be much lower still, as Si₃N₄'s was at 100 K.", "at_300_k_w_per_m_k": 0.738, "along_x_y_and_z_at_300_k_w_per_m_k": [0.792, 0.698, 0.723], "by_temperature_w_per_m_k": {"100 K": 0.389, "150 K": 0.525, "200 K": 0.619, "250 K": 0.687, "300 K": 0.738, "400 K": 0.807, "500 K": 0.849, "600 K": 0.877}}, "dielectric_response": {"method": "Perturbation theory in r²SCAN+rVV10 by our DFT code, on a shifted 2×2×2 mesh, with the ions' part from the harmonic modes at Γ. One soft mode can dominate that part in a cell.", "known_error": "These weren't themselves checked against measurements. In 356 oxide cells both constants were a median 2% above those of a method in VASP, whose static constant erred by about 25% against measured oxides. That one was 1.6 to 1.8 times too high for five of nine films with much La or Zr, and only 0.4 to 0.6 of the four highest measured constants, those of Nb₂O₅, SrTa₂O₆, LaLuO₃ and a bismuth borate.", "electronic_dielectric_constant": 2.42, "static_dielectric_constant": 6.53, "mean_born_charges_e": {"Al": 2.53, "O": -1.71, "Si": 3.14, "Sr": 2.37}}, "run_times": ["r²SCAN+rVV10 relaxation, perturbation theory with a field and Allen–Feldman sums in our DFT code (96 atoms): 376 s on 16 vCPUs (AMD EPYC)."]}